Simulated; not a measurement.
{"formula": "Y8Sn3Te4Se", "space_group": "R-3m", "property": "plasma frequency and Fermi velocity", "method": {"name": "r²SCAN+rVV10", "program": "The DFT code and BoltzTraP2 26.3.1", "known_error": "In our tests on 28 metals, its plasma frequencies missed the measured ones by 13% in the median and were mostly too high, most of all in the magnets Fe and FeSn, at 1.7 and 2.6 times the measured."}, "notes": ["BoltzTraP2 interpolated the bands from 344 irreducible k-points. The sums over the Fermi surface are at 300 K, without spin–orbit coupling. The plasma frequency is Drude's, unscreened. All electrons are taken to have one mean free path λ, which isn't calculated. Correlations that make electrons heavier are left out."], "values": {"plasma_frequency_eV": 3.31, "rms_fermi_velocity_1e5_m_per_s": 6.86, "resistivity_times_mean_free_path_1e-16_ohm_m2": 31.0, "lowest_plasma_frequency_eV": 3.26, "highest_plasma_frequency_eV": 3.33, "resistivity_times_mean_free_path_along_best_axis_1e-16_ohm_m2": 30.6, "resistivity_times_mean_free_path_along_worst_axis_1e-16_ohm_m2": 31.7}, "structure": {"cell": {"a": 8.666, "c": 21.366}, "sites": [["Y", "6c", 0, 0, 0.2456], ["Y", "18h", 0.1665, 0.8335, 0.5774], ["Sn", "9d", 0.5, 0, 0.5], ["Te", "3a", 0, 0, 0], ["Te", "9e", 0.5, 0, 0], ["Se", "3b", 0, 0, 0.5]], "relaxed_in": "r²SCAN+rVV10", "starting_structure": "a calculated one from the Alexandria database"}, "ground_state": {"method": "r²SCAN+rVV10", "program": "dft", "energy_above_hull_meV_per_atom": 7, "magnetic_order": "none"}, "notes_on_the_results": {"notes": ["The plasma frequency is 3.33 eV in the ab plane and 3.26 along c, with a root mean square of 3.31. On their own k-mesh, these sums have 0.26 states per eV and atom at the Fermi level.", "The resistivity times λ is 30.6 × 10⁻¹⁶ Ω m² in the ab plane and 31.7 along c, with a harmonic mean of 31.0."]}, "run_times": {"this_property": ["r²SCAN+rVV10 single point with band energies, 7 runs (16 atoms, 5×5×5 k-mesh): from 12 s (bands at 28 k-points) to 53 s (bands at 320 k-points) on 16 vCPUs (AMD EPYC), summing to 3.9 min.", "BoltzTraP2, band interpolation and Boltzmann transport, 4 runs (16 atoms, 4 bands): from 2 s (28 irreducible k-points) to 3 s (344 irreducible k-points) on 4 vCPUs (Intel Xeon), summing to 11 s.", "Together these used 63 vCPU-minutes."]}}